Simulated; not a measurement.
{"formula": "ZnGaAsS", "space_group": "R3m", "property": "point defect", "of": {"defect": "Co on Zn's site"}, "method": {"name": "HSE06 supercell at one k-point, with the atoms held where r²SCAN left them after a search in PBEsol, and corrected for its size", "program": "VASP 6.6.1, with our DFT code for the band gap and the permittivities, and pydefect 0.10.1 for the correction", "known_error": "Twelve levels of V to Ni in five semiconductors, none an oxide or halide, lay 0.2 eV too near the valence band on average and up to 0.75."}, "notes": ["Charges from +3 to −3 were calculated, in a supercell of 48 atoms whose images lie 10.4 Å apart. There, at one mean-value k-point, away from Γ, VASP relaxed 35 defect structures with PBEsol, and then, with r²SCAN, the best at each charge that the defect held. A relaxation stops, often at its first step in the second functional, once it is predicted to gain under 4 meV more in the first or 8 meV in the second, and that gain is counted. One that runs out of steps may have up to 50 meV left. The size correction (after Kumagai and Oba) uses a static permittivity of 10.7 to 11.1 by axis.", "VASP then ran HSE06 on four of the defect's structures and on the perfect cell, with the atoms held. Those are the states that were stable in r²SCAN or might become so, with any other spin that lay lowest in PBEsol but that neither of the two could hold, and the hybrid hasn't tested any other charge. The valence-band top is the perfect cell's highest level, moved by r²SCAN's step from its k-point to the true top, and the gap of 1.9 eV is HSE06's by our DFT code.", "Where Co has a partly filled d or f shell, its levels are less sure, since its structures and spins come from semilocal functionals, and a hybrid too can misplace such a shell.", "Only the nearest neighbours are listed, so longer bonds may be left out.", "The remaining notes are on the crystal's structure and ground state.", "The gap in r²SCAN is typically 20 to 30% too narrow, by our tests."], "values": {"host_band_gap_eV": 1.92, "stable_charges": [0, -1], "transition_levels": [{"charges": "0/-1", "above_valence_band_eV": 1.51, "below_conduction_band_eV": 0.41}]}, "structure": {"cell": {"a": 3.922, "c": 19.163}, "sites": [["Zn", "3a", 0, 0, 0], ["Ga", "3a", 0, 0, 0.4974], ["As", "3a", 0, 0, 0.8732], ["S", "3a", 0, 0, 0.3748]], "relaxed_in": "r²SCAN", "starting_structure": "a calculated one, made by putting other elements into a structure from the Materials Project or the Crystallography Open Database and relaxing it with the learned potential PET-OMat"}, "ground_state": {"method": "r²SCAN", "program": "our DFT code", "energy_above_hull_meV_per_atom": 40, "magnetic_order": "none"}, "notes_on_the_results": {"notes": ["As the Fermi level rises through the gap, the defect's charge goes from 0 to −1. (0/−1) lies 1.51 eV above the valence-band top and 0.41 eV below the conduction-band bottom. No positive state was found to be stable in the gap.", "Counting from the valence-band top, the study from r²SCAN's energies, in the same gap, has (0/−1) at 1.18 eV.", "At a charge of 0, with three unpaired electrons and 93% of the atoms' spin on one Co, it has 3 S at 2.34 Å and 1 As at 2.43 Å, where Zn had 3 S at 2.40 Å and 1 As at 2.43 Å. At a charge of −1, with two unpaired electrons and 98% of the atoms' spin on one Co, it has 3 S at 2.30 to 2.35 Å and 1 As at 2.42 Å, where Zn had 3 S at 2.40 Å and 1 As at 2.43 Å.", "In HSE06 some of the charge is in a band at a charge of +3 and +1, so those are left out."]}, "run_times": {"this_property": ["Our DFT code, r²SCAN single point (4 atoms, 108 k-points): 7 s on 4 vCPUs (Intel Xeon).", "Our DFT code, HSE06 single point with band energies (4 atoms, 196 k-points, bands at 1 k-point): 32 s on 16 vCPUs (AMD EPYC).", "Our DFT code, r²SCAN single point with band energies (4 atoms, 256 k-points, bands at 4 k-points): 6 s on 4 vCPUs (AMD EPYC).", "Our DFT code, r²SCAN DFPT Γ-point phonons, permittivity and Born charges with their ground state (4 atoms, 256 k-points, 864-point k-mesh for the density and further k-points of its own for the field's response): 91 s on 4 vCPUs (AMD EPYC).", "pydefect, finite-size charge corrections, 41 runs: 2 to 4 s each on 4 vCPUs, summing to 1.7 min.", "Its runs, timed or not, include those on the perfect crystal, and the semilocal search for the defect's structures."]}}